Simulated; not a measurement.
{"formula": "BaAg2HfSe4", "space_group": "I222", "property": "relaxed structure and formation energy", "method": {"name": "r²SCAN+rVV10", "program": "dft"}, "notes": ["A learned potential took the relaxation's first steps, and DFT finished it. No distortion of lower symmetry was looked for, except any that an order of spins or orbitals brings, so the crystal may be unstable against one.", "The values with spin–orbit coupling rest on a further run, with no atom moved. All the others leave it out.", "The hull is built from a list of measured and predicted phases of these elements, in the same method. Most of those were relaxed by a learned potential and then loosely by DFT, which in a few left the potential's cell as it was.", "In our tests the cohesive energies of 22 transition metals missed by 0.4 eV per atom on average, and a compound carries its elements' errors in proportion.", "Our list of phases has no other structure of this formula, so none was compared.", "r²SCAN+rVV10 puts Cu's and Ag's filled d levels too high, so such a compound's gap is typically 0.6 to 1.1 eV too narrow, and can close."], "values": {"formation_energy_eV_per_atom": -1.17, "energy_above_hull_meV_per_atom": 91, "cohesive_energy_eV_per_atom": 4.43, "band_gap_eV": 1.0, "gap_is_direct": false, "least_direct_gap_eV": 1.35, "density_g_per_cm3": 6.36, "volume_Å3_per_atom": 27.65, "magnetic_order": "none", "formation_energy_with_spin_orbit_eV_per_atom": -1.168, "band_gap_with_spin_orbit_eV": 0.99, "least_direct_gap_with_spin_orbit_eV": 1.34, "dimensions_of_bonding": 3, "is_polar": false, "nearest_neighbours_Å": {"Hf–Se": 2.52, "Ag–Se": 2.56, "Ba–Se": 3.4}, "neighbours": {"Ag": "4 Se (2 at 2.56 and 2 at 2.98 Å) and 1 Ag at 2.84 Å [AgSe₄, with angles of 85, 94, 126 and 178°]", "Ba": "8 Se (4 at 3.40 and 4 at 3.45 Å) [BaSe₈ triangular dodecahedron]", "Hf": "4 Se at 2.52 Å [HfSe₄ tetrahedron, angles 106 to 114°]", "Se": "1 Hf at 2.52 Å, 2 Ag at 2.56 and 2.98 Å and 2 Ba at 3.40 and 3.45 Å"}, "shortest_distances_of_other_pairs_Å": {"Ag–Hf": 3.72}, "lowest_mixture_of_other_formulas": [{"formula": "BaHfSe3", "space_group": "Pnma", "share_of_atoms": 0.625, "formation_energy_eV_per_atom": -1.942, "structure_is_from": "our own calculations"}, {"formula": "Ag2Se", "space_group": "P2_12_12_1", "share_of_atoms": 0.375, "formation_energy_eV_per_atom": -0.125, "structure_is_from": "the Materials Project"}], "energy_above_that_mixture_meV_per_atom": 91}, "structure": {"cell": {"a": 6.865, "b": 7.573, "c": 8.509}, "sites": [["Ag", "4i", 0, 0, 0.333], ["Ba", "2b", 0.5, 0, 0], ["Hf", "2d", 0, 0.5, 0], ["Se", "8k", 0.1996, 0.2998, 0.8271]], "relaxed_in": "r²SCAN+rVV10", "before_relaxation": {"source": "a calculated one from the Alexandria database", "space_group": "I222", "cell": {"a": 6.878, "b": 7.809, "c": 8.68}, "sites": [["Ag", "4i", 0, 0, 0.3334], ["Ba", "2b", 0.5, 0, 0], ["Hf", "2d", 0, 0.5, 0], ["Se", "8k", 0.1992, 0.3047, 0.8273]]}}, "notes_on_the_results": {"notes": ["Through its 4 Se, Ag shares edges with 4 Ba, and corners with 4 Ag (Ag–Se–Ag 146°) and 4 Hf. Through its 8 Se, Ba shares edges with 8 Ag and 2 Hf, and corners with 8 Ba and 4 Hf. Through its 4 Se, Hf shares edges with 2 Ba, and corners with 8 Ag and 4 Ba.", "The formation energy is relative to fcc Ag, bcc Ba, hcp Hf and trigonal Se.", "No moments survive from a start with parallel spins.", "The band gap is indirect, from the zone-boundary point k = (0, 0, 1) to Γ. The least direct gap lies at the zone-boundary point k = (0, 0, 1). Here k is in the reciprocal axes of the conventional cell."], "on_the_method": {"known_error": "On compounds with a large volume per atom in our tests, it missed measured formation enthalpies by 0.06 eV per atom and volumes by 1.7% on average. Its competing phases and elements may have used any of our builds. Put on one zero, their energies agreed within 0.13 meV per atom in nine of ten, but about one magnetic run in fifty ended in another state."}}, "run_times": {"relaxation_and_ground_state": ["The learned potential PET-MAD, first guess at the structure, which DFT may not use (8 atoms): 13 s on 4 vCPUs (AMD EPYC).", "r²SCAN+rVV10 single point, 3 runs (8 atoms): from 10 s (4×4×4 k-mesh) to 17 s (192 k-points) on 4 vCPUs (AMD EPYC), summing to 43 s.", "r²SCAN+rVV10 relaxation (8 atoms, 45 k-points, 6 steps): 19 s on 4 vCPUs (AMD EPYC).", "r²SCAN+rVV10 single point with band energies (8 atoms, 108 k-points, bands at 95 k-points): 13 s on 16 vCPUs (AMD EPYC).", "r²SCAN+rVV10 single point with band energies (8 atoms, 108 k-points, bands at 8 k-points): 14 s on 4 vCPUs (AMD EPYC).", "r²SCAN+rVV10+SOC single point with band energies (8 atoms, 4×4×4 k-mesh, bands at 11 k-points): 17 s on 16 vCPUs (AMD EPYC).", "Together these used 14 vCPU-minutes."]}}